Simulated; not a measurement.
{"formula": "Y2O3", "space_group": "P-3m1", "property": "point defect", "of": {"defect": "N on O's site", "site": ["O", "1a", 0, 0, 0]}, "method": {"name": "r²SCAN supercell at one k-point, searched from several starting structures in PBEsol, relaxed in VASP, given its energies by single points in our DFT code, corrected for its size, and set against HSE06's band edges", "program": "VASP 6.6.1 for the supercells' structures, with our DFT code for their energies, our DFT code for the band edges and the permittivity, and pydefect 0.10.1 for the correction", "known_error": "Twenty-four acceptors' levels were 0.26 eV from measured ones on average, and mostly too deep; formation energies were 0.5 eV off for Schottky and Frenkel pairs, nearly all in halides, and a like calculation of neutral oxygen vacancies was 0.8 eV off. All those tests but the oxygen vacancies' had VASP's energies for the supercells, and not our DFT code's. The cells weren't relaxed again in our DFT code, which would usually change the energies only slightly. A capture's relaxation and emission peak are more sensitive to that."}, "notes": ["The remaining notes are on the crystal's structure and ground state.", "The gap in r²SCAN is typically 20 to 30% too narrow, by our tests."], "caution": "Some of these results are doubtful; see the notes after them.", "values": {"host_band_gap_eV": 5.75, "stable_charges": null, "transition_levels": [{"charges": "+3/+2", "above_valence_band_eV": null, "below_conduction_band_eV": null}, {"charges": "+2/+1", "above_valence_band_eV": null, "below_conduction_band_eV": null}, {"charges": "+1/0", "above_valence_band_eV": null, "below_conduction_band_eV": null}, {"charges": "0/-1", "above_valence_band_eV": 2.06, "below_conduction_band_eV": 3.68}], "formation_energy_with_fermi_level_at_valence_band_top_eV": {"+3": null, "+2": null, "+1": null, "0": 1.86, "-1": 3.92}, "formation_energy_with_fermi_level_in_mid_gap_eV": 1.05, "growth_for_these_energies": {"favours_the_defect": "most", "chemical_potentials_from_elements_at_0_K_eV": {"N": -1.03, "O": -4.43}, "in_equilibrium_with": ["N₂ gas at 1000 K and 1 bar", "solid YN from the Materials Project"]}, "unpaired_electrons": {"+3": null, "+2": null, "+1": 0, "0": 1, "-1": 0}, "capture_of_a_carrier": {"charge_before": 0, "captures": "electron", "zero_phonon_line_eV": 3.68, "relaxation_energy_eV": null, "mean_phonon_energy_meV": null, "huang_rhys_factor": null, "classical_barrier_to_nonradiative_capture_eV": null, "emission_peak_if_radiative_eV": null, "emission_width_at_300_K_eV": null}}, "structure": {"cell": {"a": 3.656, "c": 5.847}, "sites": [["Y", "2d", "1/3", "2/3", 0.2492], ["O", "1a", 0, 0, 0], ["O", "2d", "1/3", "2/3", 0.6467]], "relaxed_in": "r²SCAN", "starting_structure": "a calculated one from the Open Quantum Materials Database"}, "ground_state": {"method": "r²SCAN", "program": "our DFT code", "energy_above_hull_meV_per_atom": 55, "magnetic_order": "none"}, "notes_on_the_results": {"notes": ["Charges from +3 to −1 were calculated, in a supercell of 70 atoms whose images lie 9.7 Å apart. There, at one mean-value k-point, away from Γ, VASP relaxed 21 defect structures with PBEsol, and then, with r²SCAN, the best at each charge that the defect held. A relaxation stops, often at its first step in the second functional, once it is predicted to gain under 4 meV more in the first or 8 meV in the second, and that gain is counted. One that runs out of steps may have up to 50 meV left. The size correction (after Kumagai and Oba) uses a static permittivity of 18.7 to 19.1 by axis. Of two sites it is on the one that is lowest at a charge of −1, by 0.43 eV in PBEsol. Its other charges were started only there, and on another site its levels may differ.", "Aligned by the mean electrostatic potential, HSE06's valence-band top lies 0.73 eV below r²SCAN's, and its conduction-band bottom 0.32 eV above r²SCAN's, whose gap is 4.69 eV with the supercell's settings. Unless it is said below, a deep level stays put while those edges move, so its depth changes by that edge's shift.", "The formation energies and levels are from single points in our DFT code with r²SCAN, at the same k-point, on the structures that VASP relaxed: the perfect cell's and the defect's at charges of +3, +2, +1, 0 and −1. The elements' energies are our DFT code's too, as the chemical potentials are. The structures, the spins, the orbitals that decide which states count and the relaxation that follows a capture are VASP's. So are r²SCAN's own gap and band edges above.", "At a charge of −1, it has 6 Y at 2.51 Å and 6 O at 3.01 Å, where O had 6 Y at 2.56 Å and 6 O at 2.95 Å. At a charge of 0, with one unpaired electron and 77% of the atoms' spin on one N, it has 6 Y at 2.59 Å and 6 O at 2.94 Å, where O had 6 Y at 2.56 Å and 6 O at 2.95 Å. At a charge of +2, with one unpaired electron and 63% of the atoms' spin on one N, it has 6 O at 1.39 to 2.94 Å and 3 Y at 2.50 to 2.56 Å, where O had 6 Y at 2.56 Å and 6 O at 2.95 Å (of which 3 Y are now 2.80 Å away), and one O atom has moved 1.8 Å towards the defect's site. At a charge of +3, it has 5 O at 1.40 to 2.99 Å and 3 Y at 2.35 to 2.68 Å, where O had 6 Y at 2.56 Å and 6 O at 2.95 Å (of which 3 Y are now 2.80 to 3.10 Å away and 1 O is now 3.24 Å away), and lies 0.5 Å off the site, and one O atom has moved 1.9 Å towards the defect's site.", "At a charge of 0 the defect can capture an electron from the conduction-band bottom, which frees 3.68 eV. The energy that the atoms then give to phonons is too sensitive to the small forces that were left on the initial structure, so it isn't given, and nor is what follows from it. Any error in HSE06's gap passes into these energies.", "The closed shell at a charge of +1 came out unstable beside a stable open one, from whose structure it wasn't started. So a lower form or spin of it may have been missed, and its energy and levels aren't settled.", "These numbers aren't settled, and are only for information. With the Fermi level at the valence-band top, the formation energy came out at 0.40 eV at a charge of +1.", "N₂ and O₂ are taken as no richer than at 1000 K and 1 bar, and all else is at 0 K. With the Fermi level near enough to the valence-band top, or less than 1.82 eV below the conduction-band bottom, its energy is below zero, so it would form until it had pushed the Fermi level back.", "Its structure at a charge of +1 isn't described here, and may differ by bonds that are broken or made. No charge more positive than +3 was calculated, though it may reach one, so a level may be missing, and the formation energy too high. Only the nearest neighbours are listed, so longer bonds may be left out. HSE06 often makes so wide a gap too narrow, by a few tenths of an eV or, in the widest, by over 2 eV, so levels may lie further from one edge or both than is given, and one just inside the true gap may be missed. The edges' error also passes into the formation energies of charged states, and of those with a shallow or localised carrier.", "With two or more holes, this defect may have a lower structure than the search found, since the atoms around it can then bond or move in more ways than were tried. So the values that this is likeliest to change aren't given, and the others are for the structures that were found.", "The remaining notes are on the crystal's structure and ground state.", "The crystal lies 55 meV per atom above another structure of this formula, a measured one (COD 1513300) in space group Ia-3."]}, "run_times": {"this_property": ["Our DFT code, r²SCAN single point, 7 runs: from 2 s (5 atoms, 196 k-points) to 74 s (70 atoms, 1 k-point, spin-polarised) on 4 vCPUs, summing to 4.6 min.", "Our DFT code, HSE06 single point with band energies (5 atoms, 100 k-points, bands at 2 k-points): 12 s on 16 vCPUs (AMD EPYC).", "Our DFT code, r²SCAN single point with band energies (5 atoms, 320 k-points, bands at 4 k-points): 6 s on 4 vCPUs (AMD EPYC).", "Our DFT code, r²SCAN DFPT Γ-point phonons, permittivity and Born charges with their ground state (5 atoms, 196 k-points, further k-points of its own for the field's response): 24 s on 4 vCPUs (Intel Xeon Platinum 8175M).", "pydefect, finite-size charge corrections, 24 runs: 2 to 3 s each on 4 vCPUs, summing to 53 s.", "Its runs, timed or not, include those on the perfect crystal, and any on an element, but not those behind its hull of competing phases."]}}